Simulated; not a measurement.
{"formula": "SrBi3", "space_group": "Immm", "property": "electric field gradients and quadrupole couplings", "method": {"name": "r²SCAN+rVV10", "program": "dft", "known_error": "In our tests on 74 crystals, 83 quadrupole couplings of various elements lay typically 10% from the measured ones, and within 25% four times in five, though small ones can be far off."}, "notes": ["The gradients are for atoms at rest. Vzz is the tensor's principal value of largest size. A coupling is the size of eQVzz/h, for the isotope's tabulated quadrupole moment Q (Stone, IAEA, INDC(NDS)-0833, 2021, and for Bi arXiv:2503.19488). A site's number counts its element's sites in the structure's order. The gradients are calculated with harder PAW data than usual, which can change the gradients at elements other than Bi by about a tenth.", "Spin–orbit coupling is left out, which can move the gradients at and beside Bi. In our tests it moved some heavy elements' by next to nothing, and Bi's in Bi₂Se₃ by over half."], "caution": "Some of these results are doubtful; see the notes after them.", "structure": {"cell": {"a": 4.31, "b": 5.348, "c": 11.203}, "sites": [["Sr", "2a", 0, 0, 0], ["Bi", "2c", 0.5, 0.5, 0], ["Bi", "4j", 0.5, 0, 0.2727]], "relaxed_in": "r²SCAN+rVV10", "starting_structure": "a calculated one from the Alexandria database"}, "values": {"sites": {"Sr": {"Vzz_1e21_V_per_m2": 1.94, "asymmetry": 0.82, "isotope": "87Sr", "quadrupole_coupling_size_MHz": 14.3, "highest_NQR_line_MHz": 2.25}, "Bi1": {"Vzz_1e21_V_per_m2": -109, "asymmetry": 0.35, "Vzz_axis": "along b", "isotope": "209Bi", "quadrupole_coupling_size_MHz": 1116, "highest_NQR_line_MHz": 184}, "Bi2": {"Vzz_1e21_V_per_m2": -23.0, "asymmetry": 0.14, "Vzz_axis": "along c", "isotope": "209Bi", "quadrupole_coupling_size_MHz": 234, "highest_NQR_line_MHz": 39.0}}}, "ground_state": {"method": "r²SCAN+rVV10", "program": "dft", "energy_above_hull_meV_per_atom": 76, "magnetic_order": "none"}, "notes_on_the_results": {"notes": ["By Löwdin's projections, Bi1's p orbital along the axis of Vzz holds 1.42 electrons, and the two across it 0.95 each on average; Bi2's p orbital along the axis of Vzz holds 1.13 electrons, and the two across it 1.03 each on average. These counts move charge from anions to cations, so they compare only between sites with like neighbours, and to about 0.03 electron. In our tests such counts followed large changes of a gradient, but not always those of about 10%.", "At Sr, a coarser mesh of k-points may change the gradient by up to a quarter, or by 0.04 × 10²¹ V/m² where it is small.", "Where the asymmetry is near 1, Vzz's sign and axis say little.", "The remaining notes are on the crystal's structure and ground state.", "Another structure of this formula, one from the Materials Project in space group Pm-3m, lies 41 meV per atom below the crystal.", "Spin–orbit coupling takes the ground state's density of states at the Fermi level from 0.49 to 0.62 per eV per atom."]}, "run_times": {"this_property": ["r²SCAN+rVV10 single point with electric field gradients, 2 runs (4 atoms, 800 eV cutoff): 38 s (3,072 k-points) and 80 s (9,000 k-points) on 16 vCPUs (Intel Xeon).", "r²SCAN+rVV10 single point (4 atoms, 2,000 k-points): 8 s on 16 vCPUs (AMD EPYC).", "Together these used 34 vCPU-minutes."]}}